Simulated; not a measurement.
{"formula": "Ba3Y(BO3)3", "space_group": "R-3", "property": "large polarons", "method": {"name": "r²SCAN, by Fröhlich's model and Feynman's solution of it, from the band masses, the Born charges and the vibrations at Γ", "program": "dft", "known_error": "In our tests on six simple semiconductors and halides, the electrons' coupling lay within 20% of the value that follows from measurements in five (listed by Devreese, arXiv:cond-mat/0004497) and was half of it in CuCl (whose measured phonon we took from memory), and holes, edges of d or f bands and compounds of Pb, Bi or Po weren't tested."}, "notes": ["Masses are in electron masses, at the polar phonons' energy from each band edge, and α is the Fröhlich coupling. The model leaves out short-range forces, which can trap a carrier whatever its α.", "Here k is in the reciprocal vectors of the cell that is given.", "The remaining notes are on the crystal's structure and ground state.", "The gap in r²SCAN is typically 20 to 30% too narrow, by our tests."], "caution": "Some of these results are doubtful; see the notes after them.", "structure": {"cell": {"a": 12.906, "c": 9.58}, "sites": [["Ba", "18f", 0.04, 0.4687, 0.3088], ["Y", "3a", 0, 0, 0], ["Y", "3b", 0, 0, 0.5], ["B", "18f", 0.0573, 0.1936, 0.2357], ["O", "18f", 0.0081, 0.2595, 0.1882], ["O", "18f", 0.0396, 0.8825, 0.1455], ["O", "18f", 0.0524, 0.1662, 0.3766]], "relaxed_in": "r²SCAN", "starting_structure": "a calculated one from the Materials Cloud three-dimensional crystals database, as copied in the data set Massive Atomic Diversity"}, "values": {"electron_frohlich_coupling": 4.25, "electron_polaron_binding_meV": 229, "electron_polaron_mass_m_e": 3.7, "hole_frohlich_coupling": 10.4, "hole_polaron_binding_meV": null, "hole_polaron_mass_m_e": null, "mean_longitudinal_polar_phonon_meV": 51}, "ground_state": {"method": "r²SCAN", "program": "dft", "energy_above_hull_meV_per_atom": 6, "magnetic_order": "none"}, "notes_on_the_results": {"notes": ["ε∞ is 3.18 and ε₀ is 11.4, and 1/ε∞ − 1/ε₀, as a mean over directions, is 0.228. The longitudinal polar modes that screen most lie between 27 and 163 meV. One mean stands for them only roughly.", "Electrons, at Γ: the conductivity mass is 1.3, and α uses ⟨√m⟩² = 1.2, over 3 bands. Summed over the polar modes, α is 4.25, and with a mean phonon of 51 meV the length √(ħ/2mω) is 8.0 Å. The polaron is bound by 229 meV, and its mass is 3.7. The bands' mixing, which is left out, would make the polaron heavier. By direction and band, the masses run from about 0.56 to 2.2 or more, so one mass stands for them only roughly.", "Holes, at the zone-boundary point k = (0, 1, 0.5): the conductivity mass is 5.3, and α uses ⟨√m⟩² = 7.1, over 2 bands. Summed over the polar modes, α is 10.40, and with a mean phonon of 51 meV the length √(ħ/2mω) is 3.3 Å. The polaron is bound by 729 meV, and its mass is 1300. With the band's anisotropy, the coupling is taken to add to the polaron's mass as α = 11.58 would in a round band. The bands' mixing, which is left out, would make the polaron heavier. By direction and band, the masses run from about 2.1 to 44 or more, so one mass stands for them only roughly. The polaron's binding and mass count as no value, since so strongly coupled a carrier may well trap itself and hop, which a large polaron's model doesn't describe. At Γ the valence bands are within 0.04 eV of this edge, which a parabola with that conductivity mass wouldn't be, so the holes' values are rough.", "The remaining notes are on the crystal's structure and ground state.", "The crystal lies 6 meV per atom above another structure of this formula, one from the Materials Project in space group P6_3cm."]}, "run_times": {"this_property": ["r²SCAN DFPT Γ-point phonons, permittivity and Born charges with their ground state (32 atoms, 3×3×3 k-mesh, further k-points of its own for the field's response): 77 s on 16 vCPUs (AMD EPYC).", "r²SCAN single point with band energies, 2 runs (32 atoms, 3×3×3 k-mesh, bands at 77 k-points): 16 s each on 16 vCPUs (AMD EPYC).", "Together these used 29 vCPU-minutes."]}}